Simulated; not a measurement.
{"molecule": "GeHF3", "what": "The cross section and rate for the ionisation of trifluorogermane by electrons, with its polarisability, in the gas", "formula": "HF3Ge", "about": "Each species is calculated as one molecule in vacuum, in its lowest form found. Molecules are chosen to fill series, and some have never been made.", "series": ["The ions of MHF3, in the gas", "The ions of GeF3X, in the gas", "The ions of GeHX3, in the gas", "The ions of GeH₄₋ₙFₙ, in the gas", "The ions of GeHFₙ, in the gas"], "method": {"structure": "The lowest form found of the neutral, a singlet, from starts that the learned potential OrbMol-v2 proposed. It was relaxed in ωB97X-D3(BJ), in PySCF.", "cross_section": "The binary-encounter-Bethe (BEB) model of Kim and Rudd (Phys. Rev. A 50, 3954), a formula with no fitted constant, on the binding and kinetic energies of Hartree–Fock orbitals from PySCF 2.15.1. Those are in def2-TZVP. The level with the largest share (90%) of the orbital that ωB97X-D3(BJ)'s ion lacks is moved to ωB97M-V's vertical ionisation energy, as is any that lies above that, and the others keep Hartree–Fock's energies, which are often too deep. The rates depend strongly on those levels, so they're rougher than the peak. It's the total over all the ions that a collision gives, but leaves out excitation followed by autoionisation. Orbitals of like energies are listed together. Atoms beyond Ne have that basis uncontracted, and SBKJC core potentials, after Huo and Kim (Chem. Phys. Lett. 319, 576). Ionisation from those cores is left out.", "on_G₀W₀'s_levels": "The same sum, on ωB97X-D3(BJ)'s orbitals in that basis, with their binding energies from PySCF's G₀W₀ (density-fitted, by analytic continuation), and with no level moved. Each estimates a band of the photoelectron spectrum, without spin–orbit coupling, though beyond about 20 eV a real band often breaks up into satellites. Levels that DFT puts deeper than 40 eV only keep DFT's energies, and are marked so. A level's make-up is Löwdin's, in the free atoms' orbitals.", "dipole_and_polarisability": "ωB97M-V without its VV10 term, in PySCF, with all electrons in x2c-TZVPPall and diffuse functions. The polarisability is the electronic part alone, from the dipole in small static fields."}, "checks_against_measurements": ["On 13 measured peak cross sections of main-group molecules (etchants, CO2 and halides of Si, Ga, Ge and Sn), BEB on Hartree–Fock's levels is off by a mean of 1.54 Å² (20.6%), and it misses the limits that were set beforehand (20% in values, 50% in their differences, and 85% of those with the right sign). Its mean signed error is -9.8%, and its largest is 3.71 Å². Its differences between related molecules are 38% off, and 10 of the 11 that are clearly not zero have the right sign. On those 13, BEB on G₀W₀'s levels is off by 22.7%, and misses the limits too. On 7 more (alcohols, oxides of nitrogen and C2H2), which are too few to judge, the two are off by 12.5% and 20.6%, or 16.1% and 19.5% with a rough value for SiMe4.", "The rates, and the cross sections away from the peak, aren't checked.", "On 240 measured photoelectron bands up to 20 eV, of 50 small closed-shell molecules with no metal (matched in order), G₀W₀ is off by a mean of 0.24 eV (1.6%) and at most 1.0 eV, which passes the limit of 3% that was set beforehand. On 58 measured first bands of closed shells, many with heavy atoms, G₀W₀ is off by a mean of 0.15 eV (1.3%) and at most 0.5 eV, which passes the limit of 3% that was set beforehand. Radicals' aren't checked.", "On 16 measured polarisabilities (of hydrides, halides, three metallocenes and OsO4), ωB97M-V is off by a mean of 0.31 Å³ (3.6%), which passes the limit of 6% that was set beforehand, as do its trends. It had no case like this one, so this counts as unchecked."], "vertical_ionisation_energy_eV": {"ωB97M-V": 14.24, "PBE0-D3(BJ)": 13.94, "r²SCAN-D4": 13.53, "B2GP-PLYP-D3(BJ)": 14.3, "CCSD(T)": 14.54}, "Hartree–Fock_orbitals_[binding_eV,kinetic_eV,electrons]": [[15.7, 42.4, 2, "moved to the ionisation energy"], [17.6, 86.1, 6], [18.2, 82.3, 4], [19.1, 66.6, 2], [19.3, 75.1, 4], [22.5, 54.2, 2], [43.1, 103.2, 6], [715.7, 1013.4, 6]], "BEB_cross_section_Å²": {"15 eV": 0.0354, "20 eV": 0.509, "30 eV": 2.28, "50 eV": 4.25, "70 eV": 5.09, "100 eV": 5.49, "200 eV": 5.03, "500 eV": 3.32, "1000 eV": 2.11}, "its_peak": {"eV": 112, "Å²": 5.51}, "BEB_rate_coefficient_for_Maxwellian_electrons_m³_per_s": {"kT = 2 eV": {"value": 9.9e-18, "with_the_methods'_highest_and_lowest_ionisation_energies": [8.8e-18, 1.4e-17]}, "kT = 3 eV": {"value": 1.8e-16, "with_the_methods'_highest_and_lowest_ionisation_energies": [1.7e-16, 2.2e-16]}, "kT = 5 eV": {"value": 2.4e-15, "with_the_methods'_highest_and_lowest_ionisation_energies": [2.3e-15, 2.6e-15]}, "kT = 10 eV": {"value": 2.1e-14, "with_the_methods'_highest_and_lowest_ionisation_energies": [2.1e-14, 2.2e-14]}}, "on_G₀W₀'s_levels": {"G₀W₀_levels_[binding_eV,kinetic_eV,electrons,make-up]": [[14.7, 58.4, 2, "58% F 2p, 32% H 1s"], [15.5, 87.5, 6, "99% F 2p"], [16.1, 82.9, 4, "99% F 2p"], [17.3, 56.3, 2, "64% F 2p, 21% Ge 4p"], [17.5, 76.0, 4, "88% F 2p"], [20.7, 49.7, 2, "49% F 2p, 29% Ge 4s"], [37.4, 103.3, 6, "88% F 2s"], [674.0, 1012.9, 6, "100% F 1s", "DFT's"]], "BEB_cross_section_Å²": {"15 eV": 0.0107, "20 eV": 0.891, "30 eV": 2.94, "50 eV": 5.11, "70 eV": 6.0, "100 eV": 6.37, "200 eV": 5.76, "500 eV": 3.76, "1000 eV": 2.38}, "its_peak": {"eV": 108, "Å²": 6.38}, "BEB_rate_coefficient_for_Maxwellian_electrons_m³_per_s": {"kT = 2 eV": 1.5e-17, "kT = 3 eV": 2.8e-16, "kT = 5 eV": 3.4e-15, "kT = 10 eV": 2.7e-14}, "agreement": "Its first level, at 14.69 eV, is 3% above ωB97M-V's vertical ionisation energy. Its peak is 16% above that on Hartree–Fock's levels, and its rate at kT = 3 eV is 51% above theirs."}, "in_ωB97M-V": {"dipole_moment_D": 2.57, "mean_polarisability_Å³": 4.26}, "atoms_in_ωB97X-D3(BJ)_Å": "Ge 0.000 0.000 0.000; H 0.380 -1.465 -0.032; F 0.016 0.713 -1.555; F 1.063 0.929 0.967; F -1.571 0.250 0.631", "run_times": ["ωB97X-D3(BJ) relaxations of a neutral species, with its vibrations, and its single points in four functionals and with spin–orbit coupling, and its ions at that structure, its Hartree–Fock orbitals and its dipole in small fields, in PySCF (5 atoms): 139 s on 4 vCPUs (Intel Xeon).", "ωB97X-D3(BJ) single points of a neutral and its cation, with the neutral's Hartree–Fock orbitals and G0W0 levels, in PySCF (5 atoms): 30 s on 4 vCPUs (Intel Xeon)."]}